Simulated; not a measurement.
{"formula": "Zr3SnO8", "space_group": "P-43m", "property": "Seebeck coefficient against doping and temperature", "of": {"carriers": "electrons"}, "method": {"name": "Boltzmann equation at a constant relaxation time, on HSE06's bands with spin–orbit coupling, as our own script fitted them to its levels and r²SCAN's", "program": "The DFT code and BoltzTraP2 26.3.1", "known_error": "In our only tests with gaps over 1 eV in r²SCAN, on three oxides and TiCoSb, whose gaps reach 2.2 eV, it fell short of all 14 measured coefficients, typically by a third."}, "notes": ["BoltzTraP2 interpolated the bands from 90 k-points that symmetry leaves distinct, and misses further points near the edges by about 2 meV.", "Each mass is that of one parabolic band with as many electrons and the same conductivity or Seebeck coefficient.", "While one sign of carrier conducts, the coefficient depends on how the relaxation time changes with energy, and not on its length. The second set of values has scattering in proportion to the density of states, which in doped crystals missed measurements by more, nearly always falling short, and sometimes had the wrong sign.", "Doping only moves the Fermi level in the static crystal's bands, which is crude at 10²¹ per cm³. Phonon drag and polarons are left out, and whether the crystal can be so doped or so heated isn't calculated.", "The remaining notes are on the crystal's structure and ground state.", "The gap in r²SCAN is typically 20 to 30% too narrow, by our tests."], "caution": "Some of these results are doubtful; see the notes after them.", "values": {"net_doping_per_cm3": [1e+18, 1e+19, 1e+20, 1e+21], "seebeck_coefficient_microvolt_per_K": {"300 K": [-639, -442, -252, -112], "600 K": [-771, -573, -378, -201], "900 K": [-836, -638, -440, -249]}, "seebeck_coefficient_with_scattering_by_density_of_states_microvolt_per_K": {"300 K": [-561, -364, -178, -38], "600 K": [-671, -472, -277, -100], "900 K": [-744, -546, -348, -160]}, "conductivity_over_relaxation_time_1e18_per_ohm_m_s": {"300 K": [0.015, 0.15, 1.5, 13], "600 K": [0.012, 0.12, 1.1, 10], "900 K": [0.0082, 0.082, 0.82, 7.6]}, "fermi_level_above_the_conduction_band_bottom_eV": {"300 K": [-0.12, -0.06, 0.0, 0.1], "600 K": [-0.32, -0.2, -0.08, 0.05], "900 K": [-0.56, -0.38, -0.2, -0.02]}, "conductivity_mass_in_electron_masses": {"300 K": [1.9, 1.9, 1.9, 2.1], "600 K": [2.4, 2.4, 2.5, 2.8], "900 K": [3.4, 3.4, 3.5, 3.7]}, "seebeck_mass_in_electron_masses": {"300 K": [3.1, 3.1, 3.2, 4.2], "600 K": [4.3, 4.3, 4.4, 4.9], "900 K": [4.7, 4.7, 4.7, 4.8]}, "highest_power_factor_over_relaxation_time_1e10_W_per_m_K2_s": {"300 K": 17, "600 K": 41, "900 K": 47}, "doping_at_that_power_factor_per_cm3": {"300 K": 1e+21, "600 K": 1e+21, "900 K": 1e+21}, "seebeck_coefficient_at_that_power_factor_microvolt_per_K": {"300 K": -112, "600 K": -201, "900 K": -249}, "gap_of_these_bands_eV": 5.77}, "structure": {"cell": {"a": 5.128}, "sites": [["Zr", "3c", 0, 0.5, 0.5], ["Sn", "1a", 0, 0, 0], ["O", "4e", 0.2219, 0.2219, 0.2219], ["O", "4e", 0.711, 0.711, 0.711]], "relaxed_in": "r²SCAN", "starting_structure": "a calculated one from the Alexandria database"}, "ground_state": {"method": "r²SCAN", "program": "dft", "energy_above_hull_meV_per_atom": 48, "magnetic_order": "none"}, "notes_on_the_results": {"notes": ["The bands are r²SCAN's, corrected by a fit to HSE06's own levels at 40 k-points. Near the edges the fit misses a point that is left out of it by about 5 meV, on average.", "The bands have a gap of 5.77 eV, against a gap of 4.63 eV in r²SCAN with spin–orbit coupling.", "Within 0.3 eV of their bottom, the conduction bands have minima at Γ (one valley, shared by 2 bands), at Γ (one valley, 0.05 eV higher) and at M (3 valleys, shared by 2 bands, 0.16 eV higher). Valleys with a barrier of under 15 meV between them count as one.", "The highest power factor is sought among the dopings of 10¹⁷ to 10²¹ per cm³ that give the coefficient the carriers' own sign, and leave the Fermi level within 0.5 eV of the gap. At 300, 600 and 900 K it is still rising at one of those limits."]}, "run_times": {"this_property": ["r²SCAN+SOC single point with band energies, 3 runs (12 atoms, 5×5×5 k-mesh): from 10 s (bands at 20 k-points) to 20 s (bands at 83 k-points) on 16 vCPUs (AMD EPYC), summing to 41 s.", "r²SCAN+SOC single point with band energies (12 atoms, 5×5×5 k-mesh, bands at 6 k-points): 16 s on 4 vCPUs (AMD EPYC).", "Gaussian-process model of a hybrid's correction to the bands, 3 runs: 2 s each on 4 vCPUs (AMD EPYC), summing to 6 s.", "HSE06+SOC single point with band energies, 2 runs (12 atoms, 32 k-points, light settings): 57 s (bands at 15 k-points) and 71 s (bands at 19 k-points) on 16 vCPUs (AMD EPYC).", "BoltzTraP2, band interpolation and Boltzmann transport (12 atoms, 32 bands, 90 irreducible k-points): 11 s on 4 vCPUs (AMD EPYC).", "BoltzTraP2, band interpolation and search for valleys (12 atoms, 32 bands, 90 irreducible k-points): 4 s on 4 vCPUs (AMD EPYC).", "Together these used 48 vCPU-minutes."]}}